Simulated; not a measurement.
{"material": "amorphous SiO₂/largely crystalline HfO₂ with an oxide layer of 75% Ti and 25% Te", "family": "dipole layers between amorphous silica and largely crystalline hafnia", "design": {"dopant": "Ti", "codopant": "Te", "share": 25}, "added_cations_1e14_per_cm2": {"Te": 1.81, "Ti": 5.44}, "method": "Learned potentials made this structure. NEP89 quenched the two films, and PET-MAD relaxed them, and then, with every mass set to 25 u, melted the middle of the stack at 5000 K, held it at 3200 K for 4.5 ps, cooled it to 1400 K in 9 ps and then to 100 K, and relaxed it. r²SCAN at 500 eV (PAW, Γ point, dipole correction) then relaxed it for up to 12 steps, towards 0.12 eV/Å. Atoms tagged 0 stayed where the potentials put them, and those tagged 2 moved as one body. The undoped stacks' and crystalline oxides' values were calculated beforehand in the DFT code, with the same PAW files. A threshold shift is the vacuum step of a blank, which is the same stack with a layer of HfO₂, less this stack's.", "check_against_measurements": "This method missed its check: for six elements, differences between mean shifts were 0.32 V off, where 0.25 was allowed and predicting no change gives 0.44. That supports a large change's direction, and not its size. The other quantities are unchecked. No measured shift was compared for Te. Measured with Ti alone, in other stacks: about +0.25 V for 1 nm of its oxide (Maeng et al., Applied Physics Letters 96, 082905, 2010).", "limits": "There is no silicon channel, gate metal or fixed charge, and the layer was put at the interface by hand. The potentials have no explicit long-range electrostatics. PET-MAD's energies favour large dipoles more than r²SCAN's do, so it probably exaggerates differences between layers. The slab's free faces can set its gap. The melt's height is fixed by an assumed volume for each oxide, which the added thickness mostly repeats.", "note": "This is one small glass. Its step scatters from glass to glass by 0.6 to 1.2 V, depending on the layer, so only the mean of many is a prediction. A state's shares are as the DFT code divides it among the atoms, and another division would give other shares.", "zero_of_the_shifts": "The blank only adds HfO₂ to HfO₂, which should shift nothing, yet its vacuum step lies 0.26 ± 0.05 V from that of the stack with no layer, for an unknown cause. So the zero of these shifts is unsure by about that much, and those from the blank were mostly more negative than the measured ones.", "threshold_shift_of_all_cells_V": {"mean": -0.373, "standard_error": 0.063, "cells": 126, "mean_from_the_stack_with_no_layer": -0.104}, "r2SCAN": {"vacuum_step_hafnia_less_silica_eV": -1.275, "slab_gap_eV": 2.353, "highest_filled_state_shares": {"Si": 0.0, "O": 0.94, "Hf": 0.06, "Te": 0.0, "Ti": 0.0}, "lowest_empty_state_shares": {"Si": 0.0, "O": 0.26, "Hf": 0.01, "Te": 0.1, "Ti": 0.63}, "threshold_shift_V": -0.265, "largest_force_left_eV_per_angstrom": 0.095, "dopants": {"Te": {"effective_coordination_number": 3.26, "oxygen_bond_angstrom": 1.926, "share_of_its_oxygens_on_Si": 0.29, "share_of_its_oxygens_on_Hf": 0.71}, "Ti": {"effective_coordination_number": 4.06, "oxygen_bond_angstrom": 1.844, "share_of_its_oxygens_on_Si": 0.24, "share_of_its_oxygens_on_Hf": 0.52}}, "Si_O_Si_bridges": 44, "oxygens_on_one_Si": 8, "O_O_bonds": 0}, "structure_from_the_learned_potentials": {"cell_angstrom": [10.5, 10.5, 30.0], "elements": "Si O Si O O O O Si Si Si O Si Si O O O O O Si O O O Si Si O O Si O O Si Si O Si O O O O O Si O O Si O O O O O Si Si O O O O Si Si O O O O O O Si Si O O O O Si O Si O O O Hf Hf O Hf Hf O Hf Hf O O O O O O O O O Hf Hf Hf O O O O O O O Hf Hf Hf Hf O O O O Hf O O O Hf O O Hf O O O O O Hf O O O O O Hf O O O O Hf O Hf Hf Hf Hf O O O O O Hf Te O O Ti O O Ti O O O O Ti O O O Ti Ti O O O Te O Ti O", "tags": "111110010000110110011101010101100001001110000101001011000001110010111011222111211211211111222111121211121212111112122212112122121112111112111221111111111111111111111111", "positions_angstrom": [[7.331, 6.667, 10.207], [7.176, 5.929, 16.383], [1.455, 4.181, 10.827], [1.027, 2.912, 11.739], [7.174, 0.422, 9.999], [4.228, 0.771, 6.276], [3.615, 0.023, 8.63], [10.425, 6.83, 10.392], [8.544, 1.323, 6.392], [1.654, 8.799, 6.896], [7.317, 7.693, 6.373], [6.32, 3.353, 6.428], [9.158, 3.843, 13.958], [7.163, 3.338, 10.476], [10.498, 6.438, 8.817], [6.554, 5.662, 11.262], [8.854, 6.763, 10.719], [3.289, 8.769, 6.727], [4.272, 9.977, 7.245], [10.443, 4.845, 14.025], [3.568, 9.677, 15.282], [0.332, 0.239, 12.448], [1.027, 1.058, 6.107], [5.88, 3.111, 9.448], [3.034, 5.487, 8.293], [5.044, 1.928, 10.167], [7.544, 6.204, 7.016], [0.476, 8.313, 10.964], [8.376, 9.32, 8.256], [2.816, 2.45, 14.582], [6.968, 4.202, 11.866], [3.107, 3.1, 7.402], [0.102, 6.146, 7.237], [7.594, 2.522, 5.843], [7.888, 10.376, 5.976], [6.1, 0.886, 12.391], [9.104, 5.886, 6.708], [1.35, 9.315, 8.438], [0.46, 1.832, 12.846], [9.721, 0.006, 10.173], [5.955, 3.426, 12.896], [2.081, 4.222, 7.937], [1.308, 1.248, 7.713], [0.946, 4.78, 6.93], [2.177, 1.953, 5.329], [8.224, 4.527, 12.814], [8.712, 1.345, 8.036], [5.792, 0.634, 10.81], [7.343, 9.203, 6.976], [6.665, 4.953, 6.435], [4.762, 9.897, 10.782], [1.139, 9.95, 5.849], [6.648, 8.075, 10.57], [3.825, 5.43, 9.735], [8.544, 0.18, 9.16], [5.803, 9.532, 7.368], [6.145, 2.661, 7.906], [0.892, 7.412, 6.588], [7.179, 6.339, 8.594], [8.4, 3.641, 15.397], [1.28, 3.716, 9.272], [5.464, 1.942, 13.431], [2.012, 0.276, 8.824], [4.918, 3.121, 5.591], [3.021, 4.614, 10.91], [10.025, 1.533, 5.747], [1.735, 0.309, 10.402], [0.465, 9.971, 11.021], [5.105, 4.512, 9.396], [3.613, 2.255, 6.102], [4.066, 6.943, 10.214], [4.589, 4.737, 16.911], [2.099, 9.589, 22.822], [9.105, 7.918, 23.952], [0.366, 5.481, 22.344], [9.147, 6.787, 18.36], [9.111, 2.599, 21.762], [2.454, 8.94, 17.218], [9.114, 4.492, 22.85], [4.002, 4.432, 19.049], [5.828, 7.831, 20.107], [7.355, 6.673, 24.08], [4.855, 6.087, 14.68], [7.492, 1.084, 21.561], [5.603, 1.526, 23.527], [9.195, 0.906, 16.367], [7.674, 9.018, 20.412], [1.896, 1.766, 19.716], [5.923, 8.887, 15.634], [8.95, 1.579, 19.273], [3.846, 0.19, 23.359], [7.347, 0.19, 23.371], [5.602, 7.926, 23.946], [5.433, 9.834, 19.932], [3.923, 3.514, 21.147], [1.386, 1.874, 14.146], [0.399, 8.819, 20.695], [3.857, 9.112, 24.662], [2.826, 4.052, 14.785], [9.105, 1.522, 23.542], [0.524, 0.092, 19.666], [1.977, 2.333, 17.629], [3.994, 0.703, 19.501], [3.865, 5.484, 22.343], [3.159, 5.704, 20.431], [2.104, 1.526, 23.525], [7.608, 6.354, 20.45], [2.094, 7.019, 22.146], [8.897, 2.594, 17.405], [3.746, 1.04, 21.538], [3.891, 2.491, 18.456], [6.959, 3.596, 17.518], [2.087, 2.59, 21.737], [5.616, 4.498, 22.839], [3.114, 1.851, 16.045], [0.344, 0.188, 23.37], [5.596, 7.018, 22.14], [3.855, 6.671, 24.083], [8.687, 8.578, 16.104], [0.351, 9.108, 24.671], [6.684, 7.698, 18.24], [7.23, 0.338, 19.558], [7.344, 9.111, 24.671], [4.006, 10.348, 17.608], [2.114, 4.496, 22.841], [0.356, 6.667, 24.089], [7.401, 3.621, 21.279], [7.37, 5.482, 22.342], [0.353, 3.559, 21.317], [5.788, 1.8, 19.884], [0.387, 5.93, 16.336], [5.604, 9.591, 22.81], [7.52, 5.501, 18.577], [0.356, 6.14, 20.328], [0.323, 5.446, 18.264], [9.254, 7.792, 20.123], [5.702, 2.596, 21.752], [2.101, 7.921, 23.951], [2.153, 6.649, 14.309], [9.12, 4.3, 18.734], [0.238, 1.04, 21.521], [9.108, 7.015, 22.144], [9.099, 9.585, 22.825], [2.152, 7.608, 20.146], [6.238, 4.284, 15.871], [0.644, 5.578, 11.152], [2.154, 4.456, 18.204], [4.962, 8.182, 11.221], [5.838, 1.519, 14.975], [3.476, 7.38, 16.408], [9.942, 9.846, 16.793], [3.852, 1.997, 13.417], [0.243, 3.222, 17.174], [9.524, 2.387, 13.337], [6.575, 0.375, 17.516], [4.341, 8.178, 14.788], [1.054, 0.413, 17.624], [1.48, 7.368, 18.289], [0.856, 8.885, 16.002], [5.292, 0.185, 16.281], [3.417, 5.619, 15.537], [4.664, 8.174, 12.989], [4.02, 7.791, 19.459], [9.547, 9.528, 18.612], [0.323, 6.674, 14.647], [2.373, 9.674, 19.446], [7.18, 7.836, 16.538], [5.657, 5.445, 19.375]]}, "structure_after_r2SCAN": {"cell_angstrom": [10.5, 10.5, 30.0], "elements": "Si O Si O O O O Si Si Si O Si Si O O O O O Si O O O Si Si O O Si O O Si Si O Si O O O O O Si O O Si O O O O O Si Si O O O O Si Si O O O O O O Si Si O O O O Si O Si O O O Hf Hf O Hf Hf O Hf Hf O O O O O O O O O Hf Hf Hf O O O O O O O Hf Hf Hf Hf O O O O Hf O O O Hf O O Hf O O O O O Hf O O O O O Hf O O O O Hf O Hf Hf Hf Hf O O O O O Hf Te O O Ti O O Ti O O O O Ti O O O Ti Ti O O O Te O Ti O", "tags": "111110010000110110011101010101100001001110000101001011000001110010111011222111211211211111222111121211121212111112122212112122121112111112111221111111111111111111111111", "positions_angstrom": [[7.372, 6.726, 10.184], [7.577, 6.059, 16.278], [1.493, 4.218, 10.813], [1.112, 2.932, 11.71], [7.159, 0.443, 9.939], [4.228, 0.771, 6.276], [3.615, 0.023, 8.63], [10.459, 6.868, 10.38], [8.544, 1.323, 6.392], [1.654, 8.799, 6.896], [7.317, 7.693, 6.373], [6.32, 3.353, 6.428], [9.415, 3.908, 13.881], [7.269, 3.411, 10.41], [10.498, 6.438, 8.817], [6.67, 5.716, 11.275], [8.889, 6.873, 10.697], [3.289, 8.769, 6.727], [4.272, 9.977, 7.245], [10.726, 4.881, 13.917], [3.862, 9.758, 15.195], [0.425, 0.257, 12.467], [1.027, 1.058, 6.107], [5.935, 3.166, 9.447], [3.034, 5.487, 8.293], [5.104, 2.017, 10.222], [7.544, 6.204, 7.016], [0.531, 8.338, 10.959], [8.376, 9.32, 8.256], [3.062, 2.506, 14.51], [7.144, 4.258, 11.822], [3.107, 3.1, 7.402], [0.102, 6.146, 7.237], [7.594, 2.522, 5.843], [7.888, 10.376, 5.976], [6.294, 0.919, 12.36], [9.104, 5.886, 6.708], [1.35, 9.315, 8.438], [0.623, 1.847, 12.838], [9.694, 0.005, 10.218], [6.163, 3.482, 12.868], [2.081, 4.222, 7.937], [1.308, 1.248, 7.713], [0.946, 4.78, 6.93], [2.177, 1.953, 5.329], [8.452, 4.546, 12.728], [8.712, 1.345, 8.036], [5.834, 0.69, 10.815], [7.343, 9.203, 6.976], [6.665, 4.953, 6.435], [4.764, 9.995, 10.804], [1.139, 9.95, 5.849], [6.664, 8.136, 10.484], [3.854, 5.463, 9.713], [8.544, 0.18, 9.16], [5.803, 9.532, 7.368], [6.145, 2.661, 7.906], [0.892, 7.412, 6.588], [7.179, 6.339, 8.594], [8.756, 3.783, 15.368], [1.291, 3.729, 9.272], [5.701, 1.998, 13.399], [2.012, 0.276, 8.824], [4.918, 3.121, 5.591], [3.05, 4.667, 10.895], [10.025, 1.533, 5.747], [1.724, 0.344, 10.388], [0.478, 9.994, 11.029], [5.151, 4.563, 9.396], [3.613, 2.255, 6.102], [4.098, 6.985, 10.153], [4.99, 4.865, 16.815], [2.65, 9.598, 22.739], [9.656, 7.927, 23.87], [0.917, 5.49, 22.261], [9.67, 6.889, 18.276], [9.656, 2.612, 21.654], [2.851, 9.055, 17.114], [9.666, 4.501, 22.767], [4.514, 4.491, 18.957], [6.364, 7.872, 20.072], [7.907, 6.682, 23.998], [5.183, 6.162, 14.531], [8.028, 1.088, 21.479], [6.154, 1.535, 23.444], [9.639, 1.042, 16.349], [8.185, 9.033, 20.438], [2.441, 1.796, 19.667], [6.293, 9.005, 15.522], [9.434, 1.746, 19.271], [4.397, 0.199, 23.277], [7.898, 0.199, 23.288], [6.154, 7.935, 23.863], [5.997, 9.884, 19.786], [4.48, 3.53, 21.056], [1.626, 1.934, 14.076], [0.922, 8.853, 20.619], [4.409, 9.121, 24.58], [3.153, 4.108, 14.693], [9.657, 1.531, 23.46], [1.059, 0.128, 19.62], [2.423, 2.425, 17.618], [4.551, 0.759, 19.4], [4.417, 5.494, 22.26], [3.67, 5.707, 20.354], [2.656, 1.535, 23.442], [8.137, 6.387, 20.363], [2.645, 7.028, 22.063], [9.328, 2.72, 17.402], [4.312, 1.048, 21.453], [4.403, 2.545, 18.346], [7.36, 3.735, 17.472], [2.646, 2.614, 21.666], [6.167, 4.507, 22.757], [3.377, 1.919, 15.969], [0.896, 0.197, 23.287], [6.147, 7.027, 22.057], [4.406, 6.68, 24.0], [9.058, 8.726, 16.055], [0.902, 9.117, 24.588], [7.195, 7.811, 18.168], [7.802, 0.336, 19.502], [7.896, 9.12, 24.588], [4.481, 10.414, 17.504], [2.666, 4.505, 22.758], [0.907, 6.676, 24.006], [7.943, 3.639, 21.206], [7.922, 5.491, 22.259], [0.906, 3.576, 21.234], [6.346, 1.835, 19.79], [0.92, 5.926, 16.237], [6.156, 9.6, 22.728], [7.998, 5.637, 18.464], [0.874, 6.169, 20.245], [0.809, 5.501, 18.194], [9.767, 7.831, 20.075], [6.255, 2.6, 21.666], [2.653, 7.93, 23.868], [2.474, 6.691, 14.16], [9.568, 4.42, 18.658], [0.783, 1.062, 21.448], [9.66, 7.024, 22.062], [9.65, 9.594, 22.742], [2.666, 7.648, 20.071], [6.643, 4.397, 15.819], [0.664, 5.608, 11.138], [2.636, 4.5, 18.174], [4.989, 8.255, 11.136], [6.155, 1.635, 14.93], [3.842, 7.466, 16.273], [10.334, 9.967, 16.78], [4.093, 2.001, 13.37], [0.683, 3.311, 17.161], [9.705, 2.405, 13.36], [7.078, 0.454, 17.43], [4.673, 8.293, 14.712], [1.494, 0.473, 17.595], [1.988, 7.422, 18.213], [1.211, 8.989, 15.987], [5.782, 0.273, 16.237], [3.771, 5.692, 15.396], [4.857, 8.218, 12.907], [4.54, 7.862, 19.52], [9.92, 9.692, 18.626], [0.674, 6.665, 14.572], [2.886, 9.722, 19.349], [7.553, 7.969, 16.437], [6.14, 5.586, 19.264]]}, "run_times": ["melt and quench of 2 cells with the learned potential PET-MAD, 64 runs (168 atoms): 2,744 to 5,994 s each on 4 vCPUs (AMD EPYC, Intel Xeon).", "r²SCAN relaxation, 128 runs (168 atoms): 97 to 1,153 s each on 16 vCPUs (AMD EPYC, Intel Xeon).", "HSE06 single point, 4 runs (168 atoms): 422 to 689 s each on 16 vCPUs (AMD EPYC, Intel Xeon)."]}